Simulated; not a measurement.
{"formula": "AlSb", "space_group": "F-43m", "property": "a dopant's or impurity's charge states, levels and formation energy", "of": {"defect": "P on Al's site"}, "series": ["Guests on Al's site in AlSb (F-43m)", "P on Al's site in different crystals"], "results": {"r²SCAN+rVV10": {"method": {"name": "r²SCAN+rVV10 supercell at one k-point, searched from several starting structures in PBEsol, corrected for its size, and set against HSE06's band edges, with the energies of the states that are stable or nearly so from a larger supercell of 128 atoms at four k-points", "program": "VASP 6.6.1 for the supercells and the alignment of the band edges, and our DFT code for the host's permittivities, gap in HSE06 and competing phases, with our own scripts for the search, the relaxations and the size correction", "known_error": "As it's run here, against 16 measured levels of s and p elements on a site (12 in Si or Ge), this method was 0.09 eV off on average, or 7% of the gap (34% at worst), where guessing mid-gap is 31% off. That passed our mark. It gave no value for 2 more. The tests of the method as it's run here weren't blind: the calculation, and our rules for which values count, were refined after results on those cases had been seen, though nothing was fitted to them. Formation energies were checked only for 8 interstitial 3d metals in Si, and were 0.43 eV (16%) from measured ones on average, and mostly too low.", "formation_energies": "They are VASP's, all raised by 0.04 eV, which is our DFT code's difference from it on single points at a charge of 0, each with its own elements. That is because VASP's PAW files here are lighter."}, "values": {"host_band_gap_in_HSE06_eV": 1.76, "stable_charges": [2, 1, 0, -1], "transition_levels": [{"charges": "+2/+1", "above_valence_band_eV": 0.33, "below_conduction_band_eV": 1.43}, {"charges": "+1/0", "above_valence_band_eV": 0.77, "below_conduction_band_eV": 0.98}, {"charges": "0/-1", "above_valence_band_eV": 1.62, "below_conduction_band_eV": 0.13}], "formation_energy_with_fermi_level_at_valence_band_top_eV": {"+2": 1.62, "+1": 1.95, "0": 2.72, "-1": 4.34, "-2": 6.17, "-3": 8.34, "-4": 10.2}, "formation_energy_with_fermi_level_in_mid_gap_eV": 2.72, "growth_for_these_energies": {"favours_the_defect": "most", "chemical_potentials_from_elements_at_0_K_eV": {"P": -0.98, "Al": -0.48}, "in_equilibrium_with": ["elemental Sb", "solid AlP from the Materials Project"]}, "unpaired_electrons": {"+2": 0, "+1": 1, "0": 0, "-1": 1}}, "bader_charges": {"method": "Bader's partition of r²SCAN+rVV10's density in our DFT code, on VASP's structures and spins, in units of e. They are usually much smaller than formal charges.", "by_the_cell's_charge": {"+2": {"guest": -0.51, "atom_that_it_replaces": 1.84, "nearest_neighbours": [{"element": "Sb", "count": 4, "mean_charge": -0.98, "in_the_perfect_crystal": -1.84}]}, "+1": {"guest": -0.42, "atom_that_it_replaces": 1.84, "nearest_neighbours": [{"element": "Sb", "count": 4, "mean_charge": -1.13, "in_the_perfect_crystal": -1.84}]}, "0": {"guest": -0.34, "atom_that_it_replaces": 1.84, "nearest_neighbours": [{"element": "Sb", "count": 4, "mean_charge": -1.28, "in_the_perfect_crystal": -1.84}]}, "−1": {"guest": -0.49, "atom_that_it_replaces": 1.84, "nearest_neighbours": [{"element": "Sb", "count": 3, "mean_charge": -1.25, "in_the_perfect_crystal": -1.84}]}}}, "second_code": {"method": "Our DFT code repeated the stable states in r²SCAN+rVV10 as single points on VASP's structures and spins, with its own PAW files and its own energies of the elements. It then searched each for a lower electronic state, with the spin free and the atoms held. The structures, the band edges, any change in a larger supercell and any hydrogen-like estimate are taken from the first calculation, so those aren't checked.", "levels_above_valence_band": {"(+2/+1)": {"VASP_eV": 0.33, "dft_eV": 0.34, "difference_as_percent_of_the_gap": 0.7}, "(+1/0)": {"VASP_eV": 0.77, "dft_eV": 0.79, "difference_as_percent_of_the_gap": 0.7}, "(0/−1)": {"VASP_eV": 1.62, "dft_eV": 1.64, "difference_as_percent_of_the_gap": 0.7}}, "formation_energy_from_the_elements_in_mid_gap": {"VASP_eV": 2.18, "dft_eV": 2.22, "difference_as_percent": 1.8}, "search_by_charge": {"+2": "It found no state more than 0.05 eV lower.", "+1": "It found no state more than 0.05 eV lower.", "0": "It found no state more than 0.05 eV lower.", "−1": "It found no state more than 0.05 eV lower."}}, "g0w0": {"method": "Our DFT code ran G₀W₀ from r²SCAN, without spin–orbit coupling, on the host's own cell, with a k-mesh of 4×4×4, and on the defect's closed shells, with the supercell's 54 sites and one k-point. A closed shell's quasiparticle gives the level with the atoms held, and our own code corrects that for the cell's size, taking its charge as a point. VASP's energy of the relaxation that follows is added where an electron leaves, and subtracted where one arrives. A level that takes several electrons at once is the mean of its steps. These levels weren't converged in the cell's size or checked against measurements, and a d or f level can depend strongly on the functional from which G₀W₀ starts.", "host's_gap_eV": 1.95, "levels": {"(+2/+1)": {"r²SCAN+rVV10's_level_as_percent_of_HSE06's_gap": 19, "G₀W₀'s_level_above_its_valence_band_eV": 0.39, "as_percent_of_its_gap": 20, "steps": [{"from_charge": 2, "to_charge": 1, "G₀W₀'s_level_with_the_atoms_held_eV": 0.39, "r²SCAN+rVV10's_relaxation_energy_eV": 0.13, "change_in_a_larger_supercell_eV": 0.13}]}, "(+1/0)": {"r²SCAN+rVV10's_level_as_percent_of_HSE06's_gap": 44, "G₀W₀'s_level_above_its_valence_band_eV": 0.83, "as_percent_of_its_gap": 42, "steps": [{"from_charge": 0, "to_charge": 1, "G₀W₀'s_level_with_the_atoms_held_eV": 0.61, "r²SCAN+rVV10's_relaxation_energy_eV": 0.12, "change_in_a_larger_supercell_eV": 0.1}]}, "(0/−1)": {"r²SCAN+rVV10's_level_as_percent_of_HSE06's_gap": 92, "G₀W₀'s_level_above_its_valence_band_eV": 1.75, "as_percent_of_its_gap": 90, "steps": [{"from_charge": 0, "to_charge": -1, "G₀W₀'s_level_with_the_atoms_held_eV": 2.14, "r²SCAN+rVV10's_relaxation_energy_eV": 0.43, "change_in_a_larger_supercell_eV": 0.04}]}}}}, "HSE06": {"method": {"name": "HSE06 supercell at one k-point, with the atoms relaxed from where r²SCAN+rVV10 left them after a search in PBEsol, and corrected for its size, with r²SCAN+rVV10's changes of energy in a larger supercell of 128 atoms at four k-points", "program": "Our DFT code, after the semilocal runs in VASP 6.6.1, with our own scripts for the search, the relaxations and the size correction", "known_error": "As it's run here, against 18 measured levels of s and p elements on a site (13 in Si or Ge), this method was 0.08 eV off on average, or 9% of the gap (36% at worst), and mostly too high, where guessing mid-gap is 32% off. That passed our mark. The tests of the method as it's run here weren't blind: the calculation, and our rules for which values count, were refined after results on those cases had been seen, though nothing was fitted to them."}, "values": {"host_band_gap_eV": 1.76, "stable_charges": [2, 1, 0, -1], "transition_levels": [{"charges": "+2/+1", "above_valence_band_eV": 0.33, "below_conduction_band_eV": 1.43}, {"charges": "+1/0", "above_valence_band_eV": 0.73, "below_conduction_band_eV": 1.03}, {"charges": "0/-1", "above_valence_band_eV": 1.6, "below_conduction_band_eV": 0.16}]}}, "DD-RSH-CAM": {"method": {"name": "DD-RSH-CAM supercell at one k-point, with the atoms relaxed from where r²SCAN+rVV10 left them after a search in PBEsol, and corrected for its size, with r²SCAN+rVV10's changes of energy in a larger supercell of 128 atoms at four k-points", "program": "Our DFT code, after the semilocal runs in VASP 6.6.1, with our own scripts for the search, the relaxations and the size correction", "known_error": "As it's run here, against 16 measured levels of s and p elements on a site (13 in Si or Ge), this method was 0.10 eV off on average, or 10% of the gap (42% at worst), and mostly too high, where guessing mid-gap is 31% off. That passed our mark. It gave no value for 2 more. The tests of the method as it's run here weren't blind: the calculation, and our rules for which values count, were refined after results on those cases had been seen, though nothing was fitted to them."}, "values": {"host_band_gap_eV": 1.79, "stable_charges": [2, 1, 0, -1, -2], "transition_levels": [{"charges": "+2/+1", "above_valence_band_eV": 0.33, "below_conduction_band_eV": 1.46}, {"charges": "+1/0", "above_valence_band_eV": 0.73, "below_conduction_band_eV": 1.06}, {"charges": "0/-1", "above_valence_band_eV": 1.64, "below_conduction_band_eV": 0.15}, {"charges": "-1/-2", "above_valence_band_eV": 1.77, "below_conduction_band_eV": 0.02}]}}}, "formation_energy_from_the_elements_in_mid_gap": {"about": "The guest comes from its element at 0 K, and any atom that it replaces returns to its own, so no compound limits their chemical potentials. The Fermi level is in the middle of HSE06's gap, and each method has its own lowest charge there. The elements have r²SCAN's structures and magnetic orders in each method, but for weak moments and moves worth under 0.05 eV, and any change that r²SCAN found in a larger supercell is added in each. Unless it's noted otherwise, the r²SCAN and rev-vdW-DF2 values are VASP's, shifted by our DFT code's difference from it on single points in r²SCAN. The HSE06 value comes from the same code and supercells as its levels, with no dispersion forces. The rev-vdW-DF2 value comes from single points in VASP on r²SCAN's structures and spins, at each charge within 0.5 eV of the lowest in r²SCAN. HSE06's and rev-vdW-DF2's formation energies haven't been checked against measurements.", "r²SCAN+rVV10": {"program": "VASP, shifted towards our DFT code", "charge": 0, "energy_eV": 2.22}, "HSE06": {"program": "our DFT code", "charge": 0, "energy_eV": 2.35, "by_charge_with_fermi_level_at_valence_band_top_eV": {"+2": 1.29, "+1": 1.62, "0": 2.35, "−1": 3.95}}, "rev-vdW-DF2": {"program": "VASP, shifted towards our DFT code", "charge": 0, "energy_eV": 1.92}, "agreement": {"on_the_sign": "they agree", "spread_eV": 0.43, "spread_as_percent_of_the_mean_size": 20}}, "explaining_quantities": {"about": "These are for the first supercell, and the charges that came out stable, except those whose energy is only an estimate. Each functional relaxes from the last one's structure, and stops once it's predicted to gain under 8 meV more (16 in r²SCAN, after its first step), so distances may be a few hundredths of an Å off its own minimum, or still the last one's. One k-point can split bonds that should be equal, by as much as 6% for a soft centre in a narrow gap, and so a splitting of that size doesn't show a real distortion. A guest's move off its site may be false too. Orbitals are Kohn–Sham ones at the supercell's one k-point, which misses the band edges, and count from that functional's own valence-band top with no correction for the cell's charge, so they aren't transition levels. The nearest atoms needn't all be bonded.", "host_band_edges_on_r²SCAN+rVV10's_structure_with_the_mean_potentials_aligned": {"r²SCAN+rVV10": {"valence_band_top_eV": 0.0, "conduction_band_bottom_eV": 1.42}, "HSE06": {"valence_band_top_eV": -0.26, "conduction_band_bottom_eV": 1.49}}, "host_static_permittivity_in_r²SCAN_principal_values": [11.5, 11.5, 11.5], "r²SCAN+rVV10": {"moments_and_shares": "within VASP's atomic spheres", "nearest_atoms_of_the_replaced_atom_Å": {"Sb": [2.67, 2.67, 2.67, 2.67]}, "by_charge": {"+2": {"no_atom_moved_in_this_functional": true, "nearest_atoms_Å": {"Sb": [2.64, 2.64, 2.64, 2.64]}, "guest_off_its_site_Å": 0.02, "largest_move_of_a_host_atom_Å": 0.07, "the_cell's_moment_μB": 0, "highest_filled_orbital": {"eV": -0.18, "percent_on_the_guest": 0}, "lowest_empty_orbital": {"eV": 0.36, "percent_on_the_guest": 23}}, "+1": {"no_atom_moved_in_this_functional": true, "nearest_atoms_Å": {"Sb": [2.64, 2.65, 2.69, 2.69]}, "guest_off_its_site_Å": 0.02, "largest_move_of_a_host_atom_Å": 0.06, "the_cell's_moment_μB": 1, "moment_on_the_guest_μB": 0.1, "highest_filled_orbital": {"eV": 0.25, "percent_on_the_guest": 22}, "lowest_empty_orbital": {"eV": 0.6, "percent_on_the_guest": 23}}, "0": {"no_atom_moved_in_this_functional": true, "nearest_atoms_Å": {"Sb": [2.64, 2.65, 2.73, 2.73]}, "largest_move_of_a_host_atom_Å": 0.17, "the_cell's_moment_μB": 0, "highest_filled_orbital": {"eV": 0.48, "percent_on_the_guest": 22}, "lowest_empty_orbital": {"eV": 1.6, "percent_on_the_guest": 25}}, "-1": {"nearest_atoms_Å": {"Sb": [2.6, 2.64, 2.64], "Al": [3.31]}, "guest_off_its_site_Å": 1.4, "largest_move_of_a_host_atom_Å": 0.41, "the_cell's_moment_μB": 1, "moment_on_the_guest_μB": 0.21, "highest_filled_orbital": {"eV": 0.77, "percent_on_the_guest": 34}, "lowest_empty_orbital": {"eV": 1.38, "percent_on_the_guest": 40}}}}, "HSE06": {"moments_and_shares": "Hirshfeld's and Voronoi's, in our DFT code", "nearest_atoms_of_the_replaced_atom_Å": {"Sb": [2.67, 2.67, 2.67, 2.67]}, "by_charge": {"+2": {"nearest_atoms_Å": {"Sb": [2.63, 2.63, 2.64, 2.64]}, "guest_off_its_site_Å": 0.03, "largest_move_of_a_host_atom_Å": 0.08, "the_cell's_moment_μB": 0, "highest_filled_orbital": {"eV": -0.24, "percent_on_the_guest": 1}, "lowest_empty_orbital": {"eV": 0.79, "percent_on_the_guest": 14}}, "+1": {"no_atom_moved_in_this_functional": true, "nearest_atoms_Å": {"Sb": [2.64, 2.65, 2.69, 2.69]}, "guest_off_its_site_Å": 0.02, "largest_move_of_a_host_atom_Å": 0.06, "the_cell's_moment_μB": 1, "moment_on_the_guest_μB": 0.12, "highest_filled_orbital": {"eV": 0.36, "percent_on_the_guest": 14}, "lowest_empty_orbital": {"eV": 0.96, "percent_on_the_guest": 13}}, "0": {"no_atom_moved_in_this_functional": true, "nearest_atoms_Å": {"Sb": [2.64, 2.65, 2.73, 2.73]}, "largest_move_of_a_host_atom_Å": 0.17, "the_cell's_moment_μB": 0, "highest_filled_orbital": {"eV": 0.55, "percent_on_the_guest": 14}, "lowest_empty_orbital": {"eV": 1.97, "percent_on_the_guest": 17}}, "-1": {"nearest_atoms_Å": {"Sb": [2.58, 2.62, 2.63], "Al": [3.32]}, "guest_off_its_site_Å": 1.37, "largest_move_of_a_host_atom_Å": 0.42, "the_cell's_moment_μB": 1, "moment_on_the_guest_μB": 0.32, "highest_filled_orbital": {"eV": 0.81, "percent_on_the_guest": 23}, "lowest_empty_orbital": {"eV": 1.66, "percent_on_the_guest": 27}}}}, "DD-RSH-CAM": {"moments_and_shares": "Hirshfeld's and Voronoi's, in our DFT code", "nearest_atoms_of_the_replaced_atom_Å": {"Sb": [2.67, 2.67, 2.67, 2.67]}, "by_charge": {"+2": {"no_atom_moved_in_this_functional": true, "nearest_atoms_Å": {"Sb": [2.64, 2.64, 2.64, 2.64]}, "guest_off_its_site_Å": 0.02, "largest_move_of_a_host_atom_Å": 0.07, "the_cell's_moment_μB": 0, "highest_filled_orbital": {"eV": -0.23, "percent_on_the_guest": 1}, "lowest_empty_orbital": {"eV": 0.81, "percent_on_the_guest": 13}}, "+1": {"no_atom_moved_in_this_functional": true, "nearest_atoms_Å": {"Sb": [2.64, 2.65, 2.69, 2.69]}, "guest_off_its_site_Å": 0.02, "largest_move_of_a_host_atom_Å": 0.06, "the_cell's_moment_μB": 1, "moment_on_the_guest_μB": 0.12, "highest_filled_orbital": {"eV": 0.32, "percent_on_the_guest": 14}, "lowest_empty_orbital": {"eV": 1.01, "percent_on_the_guest": 13}}, "0": {"no_atom_moved_in_this_functional": true, "nearest_atoms_Å": {"Sb": [2.64, 2.65, 2.73, 2.73]}, "largest_move_of_a_host_atom_Å": 0.17, "the_cell's_moment_μB": 0, "highest_filled_orbital": {"eV": 0.5, "percent_on_the_guest": 13}, "lowest_empty_orbital": {"eV": 2.02, "percent_on_the_guest": 16}}, "-1": {"nearest_atoms_Å": {"Sb": [2.58, 2.62, 2.63], "Al": [3.32]}, "guest_off_its_site_Å": 1.37, "largest_move_of_a_host_atom_Å": 0.45, "the_cell's_moment_μB": 1, "moment_on_the_guest_μB": 0.32, "highest_filled_orbital": {"eV": 0.77, "percent_on_the_guest": 22}, "lowest_empty_orbital": {"eV": 1.71, "percent_on_the_guest": 27}}, "-2": {"nearest_atoms_Å": {"Al": [2.51], "Sb": [2.62, 2.72, 2.74]}, "guest_off_its_site_Å": 1.18, "largest_move_of_a_host_atom_Å": 0.77, "the_cell's_moment_μB": 0, "highest_filled_orbital": {"eV": 0.77, "percent_on_the_guest": 15}, "lowest_empty_orbital": {"eV": 2.02, "percent_on_the_guest": 15}}}}}, "structure": {"host": {"relaxed_in": "r²SCAN+rVV10", "relaxed_by": "our DFT code", "cell": {"a": 6.158}, "sites": [["Al", "4a", 0, 0, 0], ["Sb", "4c", 0.25, 0.25, 0.25]], "starting_structure": "a measured one from the Crystallography Open Database"}, "defect_in_r²SCAN+rVV10": {"supercell_vectors_Å": [[9.237, 0.0, -9.237], [0.0, 9.237, -9.237], [9.237, 9.237, 0.0]], "the_16_nearest_atoms_from_the_guest_by_charge_Å": {"+2": [["Sb", 1.51, -1.54, -1.52], ["Sb", -1.52, -1.54, 1.51], ["Sb", 1.53, 1.51, 1.53], ["Sb", -1.53, 1.51, -1.54], ["Al", 3.09, 3.08, -0.05], ["Al", -3.09, 3.07, 0.05], ["Al", 0.06, 3.07, -3.1], ["Al", -3.09, 0.03, 3.08], ["Al", -0.06, 3.08, 3.1], ["Al", 3.09, 0.03, -3.09], ["Al", 3.09, -0.08, 3.1], ["Al", 3.08, -3.11, 0.06], ["Al", -3.1, -0.09, -3.1], ["Al", 0.06, -3.11, 3.09], ["Al", -3.09, -3.11, -0.07], ["Al", -0.07, -3.11, -3.09]], "+1": [["Sb", 1.51, 1.55, 1.51], ["Sb", -1.51, 1.57, -1.51], ["Sb", -1.57, -1.5, 1.59], ["Sb", 1.59, -1.51, -1.56], ["Al", -3.07, -0.02, -3.07], ["Al", -0.01, -3.06, -3.08], ["Al", -3.08, -3.06, -0.01], ["Al", 0.03, -3.07, 3.1], ["Al", 3.1, -3.07, 0.03], ["Al", 3.08, -0.02, 3.08], ["Al", 0.05, 3.1, -3.08], ["Al", -3.08, 3.11, 0.05], ["Al", 3.09, 3.1, -0.04], ["Al", -0.04, 3.1, 3.09], ["Al", 3.11, 0.05, -3.1], ["Al", -3.1, 0.06, 3.11]], "0": [["Sb", 1.49, 1.6, 1.48], ["Sb", -1.46, 1.66, -1.45], ["Sb", -1.62, -1.4, 1.7], ["Sb", 1.7, -1.41, -1.61], ["Al", 0.08, -2.96, -3.06], ["Al", -3.06, -2.96, 0.08], ["Al", -3.02, 0.11, -3.02], ["Al", -0.01, -2.97, 3.13], ["Al", 3.13, -2.97, -0.01], ["Al", 3.07, 0.08, 3.07], ["Al", 0.06, 3.18, -3.03], ["Al", -3.04, 3.18, 0.07], ["Al", -0.01, 3.16, 3.07], ["Al", 3.08, 3.16, -0.02], ["Al", -3.11, 0.14, 3.17], ["Al", 3.18, 0.14, -3.11]], "-1": [["Sb", -0.78, 2.35, -0.78], ["Sb", -0.88, -0.71, 2.38], ["Sb", 2.4, -0.7, -0.87], ["Al", 0.79, -2.21, -2.33], ["Al", -2.36, -2.23, 0.79], ["Al", -2.36, 0.89, -2.35], ["Sb", 2.06, 2.21, 2.07], ["Sb", -0.75, -3.71, -0.75], ["Sb", -0.77, -0.65, -3.85], ["Sb", -3.86, -0.66, -0.77], ["Al", 0.76, -2.21, 3.87], ["Al", 3.88, -2.21, 0.77], ["Al", 0.82, 3.91, -2.27], ["Al", -2.27, 3.91, 0.83], ["Al", -2.31, 0.91, 3.91], ["Al", 3.92, 0.9, -2.32]]}}}, "notes": {"on all the methods": ["Charges from +2 to −4 were calculated, in a supercell of 54 atoms whose images lie 13.1 Å apart. There, at one mean-value k-point, away from Γ, VASP relaxed 101 defect structures with PBEsol, and then, with r²SCAN+rVV10, the best at each charge that the defect held. A relaxation stops, often at its first step in the second functional, once it is predicted to gain under 4 meV more in the first or 8 meV in the second (16 after its first step), and that gain is counted. One that runs out of steps may have up to 50 meV left. The size correction (after Kumagai and Oba) uses a static permittivity of 11.5. Of the structures in PBEsol, 60 began from random distortions, at charges of +2, +1, 0, −1, −2, −3 and −4. Where PBEsol left other forms near the best there, the lowest few were relaxed in r²SCAN+rVV10 too. Last, nine in PBEsol began from the best structure of a nearby charge. That stage, with its finds carried to nearby charges, lowered the first supercell's own state by 0.06 eV at −2. Since the first supercell's size can decide between close structures, one more of them, at a charge of −1, was relaxed in r²SCAN+rVV10 in a larger one too. No clearly lower state came of that.", "Only the nearest neighbours are listed, so longer bonds may be left out.", "Every value leaves out spin–orbit coupling, which in r²SCAN+rVV10 narrows the host's gap by 0.21 eV (14%).", "The host was relaxed with its symmetry kept. On a coarser k-mesh that both codes took, VASP's gap with the supercell's PAW files differs from our DFT code's in HSE06 by +0.052 eV (+3.0%), and in DD-RSH-CAM by +0.204 eV (+11.4%). The conduction-band bottom is set by our DFT code's gap, so depths below it from VASP's cells would change by as much against VASP's own.", "DD-RSH-CAM's share of exact exchange comes from the electronic permittivity in r²SCAN, and wasn't made self-consistent. Fitted to the screening in the random-phase approximation on r²SCAN's bands, its inverse range is 1.14 Å⁻¹.", "The search can still miss a lower structure. In 91 settled defects of a random sample, twelve further random starting structures at each charge that they held lowered the least energy at some Fermi level by over 0.1 eV in 11, in r²SCAN's first supercell. The median of those falls was 0.4 eV (17% of the gap), and the largest 1.9 eV. Counting unstable charges too, 27 of 424 states fell by over 0.1 eV. This record's values include no such further random structures.", "At a charge of −2, the stage with random starts replaced the search's earlier state, for a gain of under 0.5 eV. That earlier state didn't go on to any larger supercell or hybrid, where it could be the lower. ", "To scale any error here, 0.1 eV is 5.7% of this crystal's gap in HSE06. The tests and other runs of ours that the methods' notes cite mostly used earlier builds of the programs."], "on r²SCAN+rVV10": ["Aligned by the mean electrostatic potential, HSE06's valence-band top lies 0.26 eV below r²SCAN+rVV10's, and its conduction-band bottom 0.07 eV above r²SCAN+rVV10's, whose gap is 1.42 eV with the supercell's settings. Unless it is said below, a deep level stays put while those edges move, so its depth changes by that edge's shift.", "With r²SCAN+rVV10, VASP also relaxed the states that are stable or nearly so in a larger supercell, of 128 atoms whose images lie 17.4 Å apart, and corrected them likewise. That changed their energies by −0.07 eV at +2, +0.05 eV at +1, +0.15 eV at 0, +0.19 eV at −1, +0.19 eV at −2 and +0.40 eV at −3. In that cell they and the perfect crystal were last relaxed with four k-points in place of one, which by itself changed their energies by up to 0.21 eV. The results include those changes, while the structures and the relaxation that follows a capture are the first cell's. Any other charge takes the change of the nearest one that was repeated. Counting from the valence-band top, the first cell alone gave (+2/+1) at 0.20 eV; (+1/0) at 0.68 eV; (0/−1) at 1.58 eV. A still larger cell might move (+2/+1) and the formation energy by up to as much again, either way.", "At a charge of +2, it has 4 Sb at 2.64 Å, where Al had 4 Sb at 2.67 Å. At a charge of +1, with one unpaired electron and 73% of the atoms' spin on one P and three Sb, it has 4 Sb at 2.64 to 2.69 Å, where Al had 4 Sb at 2.67 Å. At a charge of 0, it has 4 Sb at 2.64 to 2.73 Å, where Al had 4 Sb at 2.67 Å. At a charge of −1, with one unpaired electron and 48% of the atoms' spin on one P, it has 3 Sb at 2.60 to 2.64 Å, where Al had 4 Sb at 2.67 Å (of which 1 Sb is now 3.66 Å away), and lies 1.4 Å off the site.", "At a charge of −2 it or the atoms near it can rearrange, but the best such structure that was found misses being stable by 0.07 eV where it comes nearest: it has 1 Al at 2.51 Å and 3 Sb at 2.64 to 2.75 Å, where Al had 4 Sb at 2.67 Å (of which 1 Sb is now 3.36 Å away), and lies 1.2 Å off the site, and one Al atom has moved 0.8 Å towards the defect's site.", "At a charge of +1 the defect can capture an electron from the conduction-band bottom, which frees 0.98 eV. The atoms then move, by 3.0 amu^½ Å in mass-weighted distance, and give 0.13 eV to phonons, so the emission peaks at 0.85 eV. By the forces that set off that motion, the phonons' mean energy is 30 meV, and so the Huang–Rhys factor is 4.5. That makes the band 0.15 eV wide at half its height in the cold, and 0.21 eV at 300 K. The two states' parabolas cross 1.4 eV up, which is the classical barrier to capture without light. Any error in HSE06's gap passes into these energies. Stiff modes rule the phonons' mean energy, so the Huang–Rhys factor is a lower bound. In our tests of an earlier version of this method in GaN, emission peaks were 0.15 to 0.9 eV too low, or 4 to 26% of its gap.", "The size correction reaches 2.1 eV in the first supercell, so the energy at a charge of −4 is less sure.", "The chemical potentials rest on energies at 0 K in r²SCAN+rVV10, by our DFT code, of the elements, the host and any competing phases, each relaxed within its symmetry and searched for lower magnetic states in small cells. Those phases were picked from lists of known and predicted crystals by earlier calculations and learned potentials' estimates, so one may have been missed. Unmeasured cells that seem to be only the host with a little of the guest weren't counted."], "on HSE06": ["Our DFT code then relaxed the perfect cell and eight of the defect's structures in HSE06, on the same lattice but without dispersion forces. The perfect cell's atoms hardly moved. The valence-band top is the perfect cell's highest level, moved by HSE06's step from its k-point to the true top, and the gap of 1.8 eV is HSE06's by our DFT code.", "At each structure's end our DFT code searched for a lower electronic state, with the net spin free. The atoms were held in that search, so it can miss a state that is lower only once they have moved. For the states that count it found none more than 0.03 eV lower.", "With r²SCAN+rVV10, VASP also relaxed the states that are stable or nearly so in a larger supercell, of 128 atoms whose images lie 17.4 Å apart, and corrected them likewise. That changed their energies by −0.07 eV at +2, +0.05 eV at +1, +0.15 eV at 0, +0.19 eV at −1, +0.19 eV at −2 and +0.40 eV at −3. In that cell they and the perfect crystal were last relaxed with four k-points in place of one, which by itself changed their energies by up to 0.21 eV. HSE06 wasn't run in that cell, and its energies at those charges are given the same changes. A still larger cell might move a level by up to as much again, either way. Any other charge takes the change of the nearest one that was repeated.", "Counting from the valence-band top, the study from r²SCAN+rVV10's energies, in the same gap, has (+2/+1) at 0.33 eV; (+1/0) at 0.77 eV; (0/−1) at 1.62 eV.", "At a charge of +2, it has 4 Sb at 2.63 Å, where Al had 4 Sb at 2.67 Å. At a charge of +1, with one unpaired electron and 65% of the atoms' spin on four Sb and one P, it has 4 Sb at 2.64 to 2.69 Å, where Al had 4 Sb at 2.67 Å. At a charge of 0, it has 4 Sb at 2.64 to 2.73 Å, where Al had 4 Sb at 2.67 Å. At a charge of −1, with one unpaired electron and 58% of the atoms' spin on one P and two Sb, it has 3 Sb at 2.58 to 2.63 Å, where Al had 4 Sb at 2.67 Å (of which 1 Sb is now 3.61 Å away), and lies 1.4 Å off the site.", "At a charge of −2 it can rearrange, but the best such structure that was found misses being stable by 0.01 eV where it comes nearest: it has 1 Al at 2.51 Å and 3 Sb at 2.62 to 2.74 Å, where Al had 4 Sb at 2.67 Å (of which 1 Sb is now 3.36 Å away), and lies 1.2 Å off the site, and one Al atom has moved 0.8 Å towards the defect's site.", "The defect's own relaxation in HSE06 gained 0.00 eV at +2, 0.00 eV at +1, 0.00 eV at 0, 0.01 eV at −1, 0.01 eV at −2, 0.00 eV at −3 and 0.02 eV at −4.", "The atoms then move, by 3.0 amu^½ Å in mass-weighted distance, and give 0.13 eV to phonons, so the emission peaks at 0.89 eV. By the forces that set off that motion, the phonons' mean energy is 29 meV, and so the Huang–Rhys factor is 4.6. That makes the band 0.15 eV wide at half its height in the cold, and 0.21 eV at 300 K. The two states' parabolas cross 1.5 eV up, which is the classical barrier to capture without light. Any error in HSE06's gap passes into these energies. Stiff modes rule the phonons' mean energy, so the Huang–Rhys factor is a lower bound. This hybrid's light, as it's calculated here, wasn't checked against measurement."], "on DD-RSH-CAM": ["Our DFT code then relaxed the perfect cell and eight of the defect's structures in DD-RSH-CAM, on the same lattice but without dispersion forces. The perfect cell's atoms hardly moved. The valence-band top is the perfect cell's highest level, moved by DD-RSH-CAM's step from its k-point to the true top, and the gap of 1.8 eV is DD-RSH-CAM's by our DFT code. DD-RSH-CAM's share of exact exchange falls from 100% at short range to 10% at long range, which is the inverse of the crystal's electronic permittivity, and is half way between at 0.4 Å.", "At each structure's end our DFT code searched for a lower electronic state, with the net spin free. The atoms were held in that search, so it can miss a state that is lower only once they have moved. For the states that count it found none more than 0.03 eV lower.", "With r²SCAN+rVV10, VASP also relaxed the states that are stable or nearly so in a larger supercell, of 128 atoms whose images lie 17.4 Å apart, and corrected them likewise. That changed their energies by −0.07 eV at +2, +0.05 eV at +1, +0.15 eV at 0, +0.19 eV at −1, +0.19 eV at −2 and +0.40 eV at −3. In that cell they and the perfect crystal were last relaxed with four k-points in place of one, which by itself changed their energies by up to 0.21 eV. DD-RSH-CAM wasn't run in that cell, and its energies at those charges are given the same changes. A still larger cell might move a level by up to as much again, either way. Any other charge takes the change of the nearest one that was repeated.", "Counting from the valence-band top, the study from r²SCAN+rVV10's energies, in HSE06's gap of 1.8 eV, has (+2/+1) at 0.33 eV; (+1/0) at 0.77 eV; (0/−1) at 1.62 eV. That puts (+2/+1) 1.43 eV, (+1/0) 0.98 eV and (0/−1) 0.13 eV below HSE06's conduction-band bottom.", "At a charge of +2, it has 4 Sb at 2.64 Å, where Al had 4 Sb at 2.67 Å. At a charge of +1, with one unpaired electron and 65% of the atoms' spin on four Sb and one P, it has 4 Sb at 2.64 to 2.69 Å, where Al had 4 Sb at 2.67 Å. At a charge of 0, it has 4 Sb at 2.64 to 2.73 Å, where Al had 4 Sb at 2.67 Å. At a charge of −1, with one unpaired electron and 46% of the atoms' spin on one P and one Sb, it has 3 Sb at 2.58 to 2.63 Å, where Al had 4 Sb at 2.67 Å (of which 1 Sb is now 3.59 Å away), and lies 1.4 Å off the site. At a charge of −2, it has 1 Al at 2.51 Å and 3 Sb at 2.62 to 2.74 Å, where Al had 4 Sb at 2.67 Å (of which 1 Sb is now 3.34 Å away), and lies 1.2 Å off the site, and one Al atom has moved 0.8 Å towards the defect's site.", "At a charge of −4 it can rearrange, but the best such structure that was found misses being stable by 0.38 eV where it comes nearest: it has 2 Al at 2.39 Å and 2 Sb at 2.71 to 2.81 Å, where Al had 4 Sb at 2.67 Å (of which 2 Sb are now 3.62 Å away), and lies 1.9 Å off the site, and one Sb atom has moved 1.6 Å away from the defect's site, and two Sb have formed a bond of 3.14 Å.", "The defect's own relaxation in DD-RSH-CAM gained 0.00 eV at +2, 0.00 eV at +1, 0.00 eV at 0, 0.01 eV at −1, 0.01 eV at −2, 0.01 eV at −3 and 0.01 eV at −4.", "The atoms then move, by 3.0 amu^½ Å in mass-weighted distance, and give 0.13 eV to phonons, so the emission peaks at 0.93 eV. By the forces that set off that motion, the phonons' mean energy is 29 meV, and so the Huang–Rhys factor is 4.3. That makes the band 0.14 eV wide at half its height in the cold, and 0.20 eV at 300 K. The two states' parabolas cross 1.7 eV up, which is the classical barrier to capture without light. Any error in DD-RSH-CAM's gap passes into these energies. Stiff modes rule the phonons' mean energy, so the Huang–Rhys factor is a lower bound. This hybrid's light, as it's calculated here, wasn't checked against measurement.", "That near the conduction-band bottom, and at so high a charge, (−1/−2) may not lie in the gap at all, given the error of the correction for the cell's size.", "The charge −1 is stable by only 0.07 eV, which is within this method's error, so it may not be stable at all."]}, "run_times": ["HSE06 single point, with a search for lower states, in our DFT code (54 atoms): 125 s on 8 vCPUs (AMD EPYC).", "HSE06 relaxation, with a search for lower states, in our DFT code (54 atoms): 87 s on 8 vCPUs (AMD EPYC).", "HSE06 band edges of the host in our DFT code (2 atoms): 5 s on 16 vCPUs (AMD EPYC).", "HSE06 relaxation, with a search for lower states, in our DFT code, 8 runs (54 atoms): 11 to 30 s each on one H200.", "DD-RSH-CAM single point, with a search for lower states, in our DFT code (54 atoms): 146 s on 8 vCPUs (AMD EPYC).", "DD-RSH-CAM relaxation, with a search for lower states, in our DFT code (54 atoms): 109 s on 8 vCPUs (AMD EPYC).", "DD-RSH-CAM band edges of the host in our DFT code (2 atoms): 6 s on 16 vCPUs (AMD EPYC).", "DD-RSH-CAM relaxation, with a search for lower states, in our DFT code, 8 runs (54 atoms): 15 to 40 s each on one H200.", "HSE06 single point, with a search for lower states, in our DFT code (54 atoms): 8 s on one H200.", "DD-RSH-CAM single point, with a search for lower states, in our DFT code (54 atoms): 10 s on one H200.", "HSE06 single point of a reference in our DFT code, 2 runs (1 to 4 atoms): 9 to 11 s each on 8 vCPUs (AMD EPYC).", "r²SCAN+rVV10 single point, with a search for lower states, in our DFT code, 5 runs (54 atoms): 29 to 58 s each on 8 vCPUs (AMD EPYC, Intel Xeon).", "r²SCAN+rVV10 single point of a reference in our DFT code, 2 runs (1 to 4 atoms): 4 s each on 8 vCPUs (Intel Xeon).", "G₀W₀ of the host in our DFT code (2 atoms): 7 s on 16 vCPUs (AMD EPYC).", "G₀W₀ of a doped supercell in our DFT code, 2 runs (54 atoms): 81 to 86 s each on 16 vCPUs (AMD EPYC)."]}